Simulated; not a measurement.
{"formula": "Ba2NdSbO6", "space_group": "Fm-3m", "property": "refractive index and optical absorption", "method": {"name": "r²SCAN by independent particles, moved to HSE06's gap, without excitons, local fields, phonons or spin–orbit coupling", "program": "our DFT code"}, "notes": ["If p, d or f levels of Sb form a band edge, spin–orbit coupling mixes them, which can brighten a weak or forbidden transition, though not one that parity forbids. The 4f electrons of Nd are held in the core, so every transition from or to them is missing, and the real crystal can absorb light below these onsets.", "The remaining notes are on the crystal's structure and ground state.", "Nd is calculated as trivalent, with its 4f electrons held in the core, so their moment and levels are left out. Its PAW file is pslibrary's, regenerated with an added f projector that was set by agreement with VASP.", "The gap in r²SCAN is usually too narrow, but the 4f levels that are left out, above all Pr's and Tb's, can really lie inside a wide gap, and make the real one narrower still.", "The ground state's values with spin–orbit coupling are our DFT code's without it, plus the changes that VASP finds in r²SCAN, since our DFT code can't add it with our PAW files that hold 4f electrons in the core."], "caution": "The crystal's structure or ground state is in some doubt; see the notes after the results.", "structure": {"cell": {"a": 8.6}, "sites": [["Ba", "8c", 0.25, 0.25, 0.25], ["Nd", "4a", 0, 0, 0], ["Sb", "4b", 0.5, 0.5, 0.5], ["O", "24e", 0.2688, 0, 0]], "relaxed_in": "r²SCAN", "starting_structure": "a calculated one from the Materials Project"}, "values": {"refractive_index_at_long_wavelengths": 1.94, "electronic_permittivity": 3.77, "refractive_index_at_589_nm": 1.97, "abbe_number": 42, "onset_of_direct_absorption_at_1_per_μm_eV": 6.3, "onset_above_band_gap_eV": 0.6, "onset_of_direct_absorption_at_10_per_μm_eV": 6.61, "direct_absorption_at_589_nm_per_μm": 0, "efficiency_of_an_ideal_solar_cell_0.5_μm_thick_by_direct_absorption_percent": 0.0}, "ground_state": {"method": "r²SCAN", "program": "our DFT code", "energy_above_hull_meV_per_atom": 5, "magnetic_order_without_4f_moments": "none"}, "notes_on_the_results": {"notes": ["Every transition is moved up by 0.90 eV, which makes the least direct gap 5.71 eV, as in HSE06. That is also its band gap.", "The transition across r²SCAN's least direct gap, at Γ, is forbidden or nearly so: its Kane energy 2|p|²/m is under 0.01 eV. The first transition at that point whose mean Kane energy is 1 eV or more lies 0.59 eV higher.", "Direct absorption that is under 1 per μm, but can still matter in a thick piece, begins at the least direct gap of 5.71 eV.", "Up to 13 eV, the mean ε₂, smoothed, has peaks of 8.6 at 7.4 eV, 4.2 at 10.0 eV and 4.1 at 11.4 eV.", "The onsets share the error of HSE06's gap. In our tests on crystals other than halides to which it gave 4 to 6 eV, HSE06 missed 14 measured band gaps by 0.4 eV on average, nearly always too narrow, and 28 edges of absorption by as much, either way.", "The remaining notes are on the crystal's structure and ground state.", "The crystal lies 5 meV per atom above another structure of this formula, one from the Materials Project in space group R-3."], "on_the_method": {"known_error": "We have no test with 4f electrons held in the core, and in our tests on 54 other crystals with direct gaps over 1.2 eV, it missed the refractive index measured below the gap by 3% on average."}}, "run_times": {"this_property": ["Our DFT code, HSE06 single point with band energies (10 atoms, 3×3×3 k-mesh, bands at 4 k-points): 31 s on 16 vCPUs (AMD EPYC).", "Our DFT code, r²SCAN single point with independent-particle optics, 2 runs (10 atoms, 5×5×5 k-mesh): 7 s (1 k-point for the optics, 36 empty bands) and 4.4 min (49 empty bands) on 4 vCPUs (AMD EPYC).", "Together these used 26 vCPU-minutes."]}}